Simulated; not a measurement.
{"formula": "CrVO2Cl2", "space_group": "Pmm2", "property": "relaxed structure and formation energy", "method": {"name": "r²SCAN+U+rVV10 (U = 1 eV on Cr and 1 eV on V)", "program": "dft", "known_error": "On oxides and halides with a U in our tests, it missed measured formation enthalpies by 0.03 eV per atom and volumes by 2% on average. Its competing phases and elements may have used any of our builds. Put on one zero, their energies agreed within 0.13 meV per atom in nine of ten, but about one magnetic run in fifty ended in another state."}, "notes": ["The hull is built from a list of measured and predicted phases of these elements, in the same method. Most of those were relaxed by a learned potential and then loosely by DFT, which in a few left the potential's cell as it was.", "The energies of the metals with a U, and of O₂, F₂ and Cl₂, each have a shift that is fitted to measured formation enthalpies.", "A label such as O1 counts that element's sites, in the structure's order.", "The formation energy is relative to Cr's fitted energy, V's fitted energy, O₂'s fitted energy and Cl₂'s fitted energy.", "Our list of phases has no other structure of this formula, so none was compared.", "In our tests on oxides, the gap in r²SCAN with a U missed measured ones by 0.5 eV on average, and was about as often too wide as too narrow.", "r²SCAN+U+rVV10 can choose the wrong magnetic order, or give one to a crystal that really has none."], "caution": "Some of these results are doubtful; see the notes after them.", "structure": {"cell": {"a": 3.241, "b": 3.821, "c": 7.796}, "sites": [["Cr", "1a", 0, 0, 0], ["V", "1d", 0.5, 0.5, 0.2243], ["O", "1b", 0, 0.5, 0.0573], ["O", "1c", 0.5, 0, 0.1591], ["Cl", "1b", 0, 0.5, 0.4451], ["Cl", "1c", 0.5, 0, 0.7851]], "relaxed_in": "r²SCAN+U+rVV10 (U = 1 eV on Cr and 1 eV on V)", "before_relaxation": {"source": "a calculated one from the Open Quantum Materials Database", "space_group": "Pmm2", "cell": {"a": 3.289, "b": 3.894, "c": 7.993}, "sites": [["Cr", "1a", 0, 0, 0], ["V", "1d", 0.5, 0.5, 0.2212], ["O", "1b", 0, 0.5, 0.0582], ["O", "1c", 0.5, 0, 0.1578], ["Cl", "1b", 0, 0.5, 0.4386], ["Cl", "1c", 0.5, 0, 0.7882]]}}, "values": {"formation_energy_eV_per_atom": -2.009, "energy_above_hull_meV_per_atom": 20, "band_gap_eV": 1.56, "gap_is_direct": false, "least_direct_gap_eV": 1.73, "density_g_per_cm3": 3.54, "volume_Å3_per_atom": 16.09, "magnetic_order": "ferrimagnetic", "kind_of_order_is_decided_in_this_method": true, "net_moment_μB_per_formula_unit": 3.0, "dimensions_of_bonding": 2, "is_polar": true, "nearest_neighbours_Å": {"Cr–O": 1.96, "V–O": 1.98, "Cr–Cl": 2.33, "V–Cl": 2.36}, "neighbours": {"Cr": "4 O (2 at 1.96 and 2 at 2.04 Å) and 2 Cl at 2.33 Å [CrO₄Cl₂ octahedron, angles 82 to 105°]", "V": "4 O (2 at 1.98 and 2 at 2.08 Å) and 2 Cl at 2.36 Å [VO₄Cl₂ octahedron, angles 81 to 102°]", "O1": "2 Cr at 1.96 Å and 2 V at 2.08 Å", "O2": "2 V at 1.98 Å and 2 Cr at 2.04 Å", "Cl1": "2 V at 2.36 Å (87° apart)", "Cl2": "2 Cr at 2.33 Å (88° apart)"}, "shortest_distances_of_other_pairs_Å": {"Cr–V": 3.06, "Cr–Cr": 3.24, "V–V": 3.24}, "lowest_mixture_of_other_formulas": [{"formula": "VOCl", "space_group": "Pmmn", "share_of_atoms": 0.5, "formation_energy_eV_per_atom": -2.098, "structure_is_from": "the Materials Project"}, {"formula": "Cr2O3", "space_group": "R-3c", "share_of_atoms": 0.278, "formation_energy_eV_per_atom": -2.386, "structure_is_from": "the Materials Project"}, {"formula": "CrCl3", "space_group": "R-3", "share_of_atoms": 0.222, "formation_energy_eV_per_atom": -1.428, "structure_is_from": "the Materials Project"}], "energy_above_that_mixture_meV_per_atom": 20}, "notes_on_the_results": {"notes": ["DFT reaches this structure both by itself and after a learned potential has taken the relaxation's first steps. No distortion of lower symmetry was looked for, except any that an order of spins or orbitals brings, so the crystal may be unstable against one.", "Through its 4 O and 2 Cl, Cr shares edges with 2 Cr and 4 V, and corners with 2 Cr (Cr–O–Cr 154°). Through its 4 O and 2 Cl, V shares edges with 4 Cr and 2 V, and corners with 2 V (V–O–V 150°).", "The strongest bonds, judged by their lengths, form layers, and the shortest contact between those is Cl–Cl at 3.65 Å.", "Occupations of the d shells' natural orbitals, out of 1 for each spin, with U = 1 eV on Cr and 1 eV on V: Cr, majority 0.98 × 3, 0.33 × 2 and minority 0.24, 0.23, 0.10, 0.09, 0.08; V, majority 0.99 × 2, 0.26, 0.25, 0.14 and minority 0.22, 0.21, 0.10, 0.08, 0.07.", "The electrons with a U may settle in several states, and this is the lowest that a search found in this cell.", "Both edges of the gap belong to the majority spin. Its gap is called direct or indirect in the zone of the magnetic cell, which is twice as large as the crystal's primitive cell and folds its bands."]}, "run_times": {"relaxation_and_ground_state": ["The learned potential PET-OMat, first guess at the structure, which DFT may not use (6 atoms): 9 s on 4 vCPUs (Intel Xeon).", "r²SCAN+U+rVV10 single point, 18 runs: from 10 s (6 atoms, 80 k-points, spin-polarised) to 26 s (12 atoms, 72 k-points, spin-polarised, light settings) on 4 vCPUs (Intel Xeon), summing to 5.7 min.", "r²SCAN+U+rVV10 single point, 4 runs (spin-polarised): from 12 s (24 atoms, 36 k-points, light settings) to 14 s (12 atoms, 192 k-points) on 16 vCPUs, summing to 50 s.", "r²SCAN+U+rVV10 search for the lowest filling of the orbitals, 3 runs (spin-polarised, light settings): from 54 s (24 atoms, 8 k-points) to 69 s (6 atoms, 30 k-points) on 4 vCPUs (Intel Xeon), summing to 3.0 min.", "r²SCAN+U+rVV10 relaxation, 3 runs (6 atoms, spin-polarised): from 10 s (100 k-points, 2 steps) to 25 s (80 k-points, 8 steps) on 4 vCPUs (Intel Xeon), summing to 52 s.", "r²SCAN+U+rVV10 relaxation, 10 runs (spin-polarised): from 8 s (6 atoms, 180 k-points, 2 steps) to 69 s (24 atoms, 128 k-points, 2 steps) on 16 vCPUs (Intel Xeon), summing to 5.9 min.", "r²SCAN+U+rVV10 single point with band energies, 2 runs (12 atoms, 192 k-points, spin-polarised): 17 s (bands at 23 k-points) and 20 s (bands at 56 k-points) on 16 vCPUs.", "Together these used 2.6 vCPU-hours."]}}